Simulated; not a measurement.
{"formula": "VMoCr2", "space_group": "P4/mmm", "property": "magnetic ground state among collinear orders", "method": {"name": "r²SCAN", "program": "dft", "known_error": "On metals of V to Ni other than oxides and halides in our tests, it told rightly whether a magnet has a net moment or is an antiferromagnet in 82 of 96, made strong magnets' net moments 14% too large on average, and gave moments to 13 of 22 that have no magnetic order. Its competing phases and elements may have used any of our builds. Put on one zero, their energies agreed within 0.13 meV per atom in nine of ten, but about one magnetic run in fifty ended in another state."}, "notes": ["The moments are spins alone, and a site's is that within a sphere whose radius is about 0.4 of its atom's shortest bond.", "Moments that are too large can reverse the polarisation's sign, as they do in iron.", "r²SCAN puts the magnetic metals Cr, Fe and Co too low in energy beside many of their compounds, so one that has been made can seem unstable, most of all where that element is among its competing phases.", "In our tests r²SCAN made most magnetic metals' net moments too large, a few by over half. A weak moment can be several times too large, and even a large one may not be real."], "caution": "Some of these results are doubtful; see the notes after them.", "values": {"magnetic_order": "ferrimagnetic", "kind_of_order_is_decided_in_this_method": true, "net_moment_μB_per_formula_unit": 0.64, "magnetisation_T": 0.14, "site_moments_μB": {"V": -1.21, "Mo": -0.62, "Cr": 1.34}, "spin_polarisation_at_fermi_level_percent": -39, "list_of_orders": [{"order": "the ground state's order (spins opposed in all of the Cr–V pairs at 2.58 Å)", "energy_meV_per_magnetic_atom": 0}, {"order": "no moments", "energy_meV_per_magnetic_atom": 42}]}, "structure": {"cell": {"a": 4.212, "c": 2.985}, "sites": [["V", "1a", 0, 0, 0], ["Mo", "1c", 0.5, 0.5, 0], ["Cr", "2e", 0, 0.5, 0.5]], "relaxed_in": "r²SCAN", "starting_structure": "a calculated one from the Alexandria database"}, "ground_state": {"method": "r²SCAN", "program": "dft", "energy_above_hull_meV_per_atom": 124}, "notes_on_the_results": {"notes": ["By their coarse meshes of k-points, the list's energies can be several meV off.", "The polarisation is averaged over about 0.1 eV, and is negative since it favours the minority spin.", "Spins are opposed in all of the Cr–V pairs at 2.58 Å and in none of the Cr–Cr pairs at 2.98 Å.", "This is the lowest state found from 19 collinear starts. The list's distances and energies, per V or Cr atom, are from rougher runs with fewer k-points, on the structure relaxed from parallel spins. Some spins of a parallel start turned over by themselves, so there is no relaxed parallel state to compare with."]}}